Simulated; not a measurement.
{"property": "XPS core-level shifts at a defect", "host": "bixbyite In₂O₃", "formula": "In2O3", "space_group": "Ia-3", "defect": "Zn on a site of In", "symbol": "Zn_In(-1)", "charge": -1, "series": ["Core-level shifts of the host's atoms around a guest on a site of In in bixbyite In₂O₃"], "method": "Every value is calculated by DFT, and not measured, in the plane-wave PAW program VASP 6.6.1. The cell has 160 sites, on a lattice from r²SCAN in our DFT code, with one mean-value k-point, a cutoff of 410 eV, a finer grid for the density than usual and the PAW files In_d, O and Zn. The start is the lowest state of this charge in an earlier search of many sites, shapes and spins, in r²SCAN and HSE06. Its relaxation is in the meta-GGA r²SCAN, as a closed shell. That state's bonds, charges and core levels are used to choose at most three atoms, within 5.5 Å of the defect. On that structure, r²SCAN, the screened hybrid HSE06 and the GGA PBEsol give each one's binding energy as the difference of two total energies (ΔSCF), without and with a whole core hole. Its electron leaves the cell, the valence electrons relax, and the atoms and the other core electrons are held. The hole has no spin, and there is no spin–orbit coupling. Such an energy holds a constant of the PAW file, so only its shift is given, from a reference in the same supercell. Our own code aligns each cell with the perfect one by its far atoms' core levels, and takes out the potential of a charged defect's images, as Kumagai and Oba's point charges (Phys. Rev. B 89, 195205) in the crystal's calculated static permittivity. Bader charges are from critic2, with the smooth valence density summed in the whole density's basins, so they can differ from all-electron ones. The warm-ups start from neutral atoms' density, which in a charged cell draws a harmless warning from VASP's mixer (BRMIX).", "definitions": "A positive shift is to a higher binding energy. It's that between two peaks of one sample, with one Fermi level, in the limit of few defects. A defect that moves the Fermi level also moves all the peaks together, which isn't counted. A charged defect's own potential is counted, with no screening by free carriers or by a nearby defect of the other sign. The initial-state part is from the Kohn–Sham core level in the ground state, and the screening part is the rest, which is negative where the electrons screen the hole better than at the reference. The final state is the one that an SCF with a closed shell reached, and there are no satellites, widths or intensities. Few atoms lie beside a dilute defect, so a shift doesn't show that its peak could be seen. A small v is a vacancy.", "lab_check": "This method missed its lab check, whose mark was a mean miss of 25%. On 36 shifts of a host's atom with one or two known bonds changed, r²SCAN's mean miss was 0.63 eV, or 56% of the measured shifts' mean size (59% in HSE06 and 52% in PBEsol). Of the 34 that were measured at 0.3 eV or more, it gave 33 the right sign and 1 almost no shift, but it gave the smaller shift of Si–H in silicon the wrong sign. All are lines of O, C, Si, Ge or As, so no metal's line was checked, and none was measured at a lone defect in a bulk crystal. They are of the same bond at a surface, at an interface or in a film, where its strain, screening and charge differ. Our shift was too large in 13 of the 14 where our defect was charged (mostly O–H), and too small in 15 of the 22 where it was neutral. On 6 shifts between two forms of a guest, mostly in heavily doped or implanted samples, r²SCAN's mean miss was 2.55 eV (89%), with every sign right. Most of that miss is from two shifts in SiO₂ between forms of opposite charge, which it made about 2.5 times too large.", "known_error": "In our tests in r²SCAN, a cell about twice as large moved 35 shifts at 16 charged defects by a mean 0.02 eV (1.5% of their mean size) and at most 0.08, and 12 shifts at 6 neutral ones by a mean 0.04 eV (6%) and at most 0.15, at a deep defect in silicon. A cutoff of 600 eV with harder PAW files for the light elements moved 20 shifts by a mean 0.01 eV (0.7%). Like atoms' core levels in the perfect cells differ by up to 0.04 eV, and mostly by under 0.01, so a shift of under 0.1 eV means little. Searching 61 defects again, with three times the random moves, found a lower state at 7 of their 183 stable charges (4%).", "notes": ["Zn's own line isn't given, as this defect is the reference for Zn's other forms in this crystal."], "lines": [{"line": "O 1s", "atom": "O4", "which": "the O whose bonds the defect changes most, or one of several such, which is on or near a site of its own, 2.2 Å from the nearest part of the defect", "neighbours_in_r²SCAN": "3 In at 2.11 to 2.20 Å and 1 Zn at 2.17 Å", "Bader_charge_in_r²SCAN_e": -1.28, "against": "the line of O in the perfect crystal", "shift_eV": {"r²SCAN": -0.68, "HSE06": -0.7, "PBEsol": -0.63}, "agreement_between_methods": "The three methods agree on the sign. They span 0.07 eV, or 10% of their mean size.", "parts_in_r²SCAN_eV": {"initial_state": -0.66, "screening": -0.02}, "alignment_and_images_included_in_r²SCAN_eV": -0.38, "reference_sites_in_r²SCAN": [{"neighbours": "4 In at 2.13 to 2.23 Å", "Bader_charge_e": -1.29}]}, {"line": "In 3d", "atom": "In11", "which": "of the In at and around the defect, the one with the largest initial-state shift, which is on or near a site of its own, 3.3 Å from the nearest part of the defect", "neighbours_in_r²SCAN": "6 O at 2.14 to 2.24 Å", "Bader_charge_in_r²SCAN_e": 1.93, "against": "the line of In on the same kind of site in the perfect crystal", "shift_eV": {"r²SCAN": -0.44, "HSE06": -0.45, "PBEsol": -0.42}, "shift_from_the_mean_line_of_all_its_sites_eV": {"r²SCAN": -0.42, "HSE06": -0.43, "PBEsol": -0.4}, "agreement_between_methods": "The three methods agree on the sign. They span 0.03 eV, or 7% of their mean size.", "parts_in_r²SCAN_eV": {"initial_state": -0.43, "screening": -0.01}, "alignment_and_images_included_in_r²SCAN_eV": -0.37, "reference_sites_in_r²SCAN": [{"share": 0.25, "neighbours": "6 O at 2.18 Å", "Bader_charge_e": 1.94, "shift_from_the_mean_eV": -0.04}, {"is_this_atom's": true, "share": 0.75, "neighbours": "6 O at 2.13 to 2.23 Å", "Bader_charge_e": 1.94, "shift_from_the_mean_eV": 0.01}]}], "structure_in_r²SCAN": {"shape": "One Zn lies on a 6-fold site of In, with 6 O at 2.16 to 2.17 Å. The site of In that holds Zn is of kind 1 of 2, which has 6 O at 2.18 Å in the perfect crystal.", "largest_force_eV_per_Å": 0.02, "nearest_and_most_shifted_atoms": {"columns": "atom, x, y and z (Å from the defect's middle), Bader charge (e), and initial-state shift (eV; In 3d and O 1s) from its own site in the perfect crystal, or for one of the defect's own atoms from its reference", "rows": ["Zn1 0.000 0.000 0.000 +1.36 –", "O2 -1.337 0.957 -1.408 -1.28 -0.66", "O3 0.957 -1.409 -1.337 -1.28 -0.66", "O4 1.338 -0.956 1.410 -1.28 -0.66", "O5 -1.410 -1.337 0.958 -1.28 -0.66", "O6 -0.956 1.410 1.339 -1.28 -0.66", "O7 1.412 1.339 -0.956 -1.28 -0.66", "In8 -2.500 2.163 0.011 +1.93 -0.43", "In9 -0.009 2.501 -2.162 +1.93 -0.43", "In10 0.011 -2.500 2.163 +1.93 -0.43", "In11 2.163 0.011 -2.500 +1.93 -0.43", "In12 2.501 -2.162 -0.009 +1.93 -0.43", "In13 -2.162 -0.009 2.502 +1.93 -0.43", "In14 -2.860 0.007 -2.522 +1.93 -0.33", "In15 -2.522 -2.860 0.008 +1.93 -0.33", "In16 0.007 -2.523 -2.860 +1.93 -0.33"]}, "primitive_cell_Å": ["5.0785 5.0785 5.0785", "5.0785 -5.0785 -5.0785", "-5.0785 5.0785 -5.0785"], "supercell_matrix": [[-1, 1, 0], [-1, -1, -2], [-1, -2, -1]], "nearest_image_Å": 14.4}, "run_times": ["r²SCAN relaxation in VASP, with core levels and a triplet's single point (160 atoms): 1,009 s on 16 vCPUs (Intel Xeon).", "r²SCAN relaxation of the perfect cell in VASP, with core levels (160 atoms): 517 s on 16 vCPUs (AMD EPYC).", "r²SCAN single point in VASP, and its Bader charges in critic2, 2 runs (160 atoms): 517 to 1,088 s each on 16 vCPUs (Intel Xeon).", "r²SCAN single points without a core hole and with each, in VASP, from a semilocal warm-up, 3 runs (160 atoms): 1,554 to 2,133 s each on 16 vCPUs (Intel Xeon).", "HSE06 single point without a core hole, in VASP, from a semilocal warm-up, 2 runs (160 atoms): 1,789 to 2,086 s each on 16 vCPUs (AMD EPYC).", "HSE06 single point with a core hole, in VASP, from a semilocal warm-up, 5 runs (160 atoms): 1,710 to 2,900 s each on 16 vCPUs (AMD EPYC, Intel Xeon).", "PBEsol single points without a core hole and with each, in VASP, from a semilocal warm-up, 3 runs (160 atoms): 456 to 756 s each on 16 vCPUs (AMD EPYC, Intel Xeon).", "PBEsol single point without a core hole, in VASP, from a semilocal warm-up (160 atoms): 293 s on 16 vCPUs (Intel Xeon)."]}